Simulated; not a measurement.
{"formula": "BaVOF4", "space_group": "Fdd2", "property": "band gap and magnetic moments under pressure", "method": {"name": "r²SCAN+U (U = 1 eV on V), from cells of slightly less and more volume with the shape and atoms relaxed, at 0 K", "program": "dft", "known_error": "In our tests of r²SCAN on nine mostly stiff crystals without moments, the gap's dE/d ln V was on average 1.0 eV from the measured one and its dE/dP 7 meV per GPa, though a soft crystal's error per GPa can be many times that, and those tests say nothing of a magnet's slopes."}, "notes": ["The remaining notes are on the crystal's structure and ground state.", "A real form can lie above another if it is made at high pressure or temperature. DFT can also misrank two forms, as r²SCAN puts rutile above anatase, and hcp Co above bcc.", "In our tests on five chlorides and bromides, the gap in r²SCAN with a U was up to 1.5 eV too narrow. We have tested no fluoride, whose gap may be several eV too narrow.", "r²SCAN+U can choose the wrong magnetic order, or give one to a crystal that really has none.", "A U can give moments to a compound with one d electron that really has none, as it does the metal SrVO₃, and VO₂, whose ions really pair."], "caution": "Some of these results are doubtful; see the notes after them.", "structure": {"cell": {"a": 7.869, "b": 27.661, "c": 7.36}, "sites": [["Ba", "16b", 0.0088, 0.1955, 0], ["V", "16b", -0.002, 0.1729, 0.5045], ["O", "16b", 0.0897, 0.4536, 0.8195], ["F", "16b", 0.0172, 0.1186, 0.6775], ["F", "16b", 0.0888, 0.2811, 0.8347], ["F", "16b", 0.083, 0.1376, 0.3018], ["F", "16b", 0.0861, 0.0493, 0.9205]], "relaxed_in": "r²SCAN+U (U = 1 eV on V)", "starting_structure": "a measured one from the Crystallography Open Database"}, "values": {"gap_slope_with_pressure_meV_per_GPa": -8.7, "gap_slope_with_log_volume_eV": 0.46, "least_direct_gap_slope_with_log_volume_eV": 0.37, "log_moment_slope_with_log_volume": 0.1, "hydrostatic_bulk_modulus_GPa": 52.9}, "ground_state": {"method": "r²SCAN+U", "program": "dft", "energy_above_hull_meV_per_atom": 15, "band_gap_eV": 2.34, "magnetic_order": "ferromagnetic", "kind_of_order_is_decided_in_this_method": false}, "notes_on_the_results": {"notes": ["With 2% less and more volume (steps of 0.02 in ln V), and the shape and atoms relaxed, in the same magnetic order, the pressure changes by +1.12 and −0.99 GPa, which is a bulk modulus of 52.9 GPa. Each 1% of volume changes a by 0.38%, b by 0.34% and c by 0.28%.", "The r²SCAN+U gap changes by −8 meV when squeezed and by +10 meV when stretched, so dE/d ln V is 0.46 eV and dE/dP is −8.7 meV per GPa.", "The least direct gap changes by −6 meV when squeezed and by +9 meV when stretched, so its dE/d ln V is 0.37 eV and its dE/dP is −7.0 meV per GPa.", "The integral of the spin density's size, which is 0.19 μB per atom, changes by −0.19% when squeezed and by +0.20% when stretched, so d ln m/d ln V is 0.10. The net moment doesn't change.", "A slope of under 1 eV in the volume is within the method's error, so even its sign is unsure.", "The remaining notes are on the crystal's structure and ground state.", "The crystal lies 15 meV per atom above another structure of this formula, one built by analogy with a form of BaTiOF₄, in space group Pca2_1.", "The magnetic order is undecided, since the lowest states are too close to rank with confidence."]}, "run_times": {"this_property": ["r²SCAN+U relaxation in a fixed cell, 6 runs (28 atoms, 96 k-points, spin-polarised): from 43 s (1 step) to 2.0 min (6 steps) on 16 vCPUs, summing to 8.2 min.", "r²SCAN+U single point with band energies, 3 runs (28 atoms, 96 k-points, spin-polarised): from 41 s (bands at 23 k-points) to 52 s (bands at 28 k-points) on 16 vCPUs (AMD EPYC), summing to 2.3 min.", "Together these used 2.8 vCPU-hours."]}}